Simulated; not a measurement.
{"formula": "CsYBeF6", "space_group": "P2_1/m", "property": "relaxed structure and formation energy", "method": {"name": "r²SCAN", "program": "dft", "known_error": "On oxides and halides in our tests, it missed measured formation enthalpies by 0.07 eV per atom and volumes by 1% on average. Its competing phases and elements may have used any of our builds. Put on one zero, their energies agreed within 0.13 meV per atom in nine of ten, but about one magnetic run in fifty ended in another state."}, "notes": ["A learned potential took the relaxation's first steps, and DFT finished it. No distortion of lower symmetry was looked for, except any that an order of spins or orbitals brings, so the crystal may be unstable against one.", "The hull is built from a list of measured and predicted phases of these elements, in the same method. Most of those were relaxed by a learned potential and then loosely by DFT, which in a few left the potential's cell as it was.", "In our tests the cohesive energies of 22 transition metals missed by 0.4 eV per atom on average, and a compound carries its elements' errors in proportion.", "A label such as F1 counts that element's sites, in the structure's order.", "The formation energy is relative to bcc Cs, hcp Y (ferromagnetic in r²SCAN, unlike the real metal; the moments lower that metal by about 40 meV per Y atom), hcp Be and F₂ molecules.", "Our list of phases has no other structure of this formula, so none was compared.", "The gap of a halide in r²SCAN is typically 25 to 35% too narrow, by our tests."], "values": {"formation_energy_eV_per_atom": -3.891, "energy_above_hull_meV_per_atom": 0, "cohesive_energy_eV_per_atom": 5.43, "band_gap_eV": 8.41, "gap_is_direct": false, "least_direct_gap_eV": 8.42, "density_g_per_cm3": 4.33, "volume_Å3_per_atom": 14.7, "magnetic_order": "none", "dimensions_of_bonding": 3, "is_polar": false, "nearest_neighbours_Å": {"Be–F": 1.55, "Y–F": 2.26, "Cs–F": 2.96}, "neighbours": {"Cs": "13 F at 2.96 to 3.57 Å and 2 Be at 3.38 Å [1 more F at 3.72 Å]", "Y": "8 F at 2.26 to 2.33 Å", "Be": "4 F (3 at 1.55 and 1 at 1.56 Å) [BeF₄ tetrahedron]", "F1": "1 Be at 1.56 Å, 1 Y at 2.33 Å and 2 Cs at 3.21 Å", "F2": "1 Be at 1.55 Å, 1 Y at 2.32 Å and 3 Cs (2 at 3.35 and 1 at 3.52 Å)", "F3": "1 Be at 1.55 Å, 1 Y at 2.26 Å and 2 Cs at 3.07 and 3.57 Å", "F4": "2 Y at 2.26 and 2.27 Å (114° apart) and 2 Cs at 2.96 and 2.98 Å"}, "shortest_distances_of_other_pairs_Å": {"Y–Y": 3.8, "Y–Be": 3.8}, "lowest_mixture_of_other_formulas": [{"formula": "CsY3F10", "space_group": "P6_3mc", "share_of_atoms": 0.518, "formation_energy_eV_per_atom": -4.297, "structure_is_by_analogy": true}, {"formula": "CsBe2F5", "space_group": "P4_132", "share_of_atoms": 0.296, "formation_energy_eV_per_atom": -3.444, "structure_is_from": "the Materials Project"}, {"formula": "CsBeF3", "space_group": "Pnma", "share_of_atoms": 0.185, "formation_energy_eV_per_atom": -3.383, "structure_is_from": "the Materials Project"}], "energy_above_that_mixture_meV_per_atom": -16}, "structure": {"cell": {"a": 6.595, "b": 5.892, "c": 7.535, "beta": 115.39}, "sites": [["Cs", "2e", 0.1084, 0.25, 0.2282], ["Y", "2e", 0.407, 0.25, 0.8237], ["Be", "2e", 0.7654, 0.25, 0.5298], ["F", "2e", 0.0164, 0.25, 0.6814], ["F", "2e", 0.624, 0.25, 0.6494], ["F", "4f", 0.2864, 0.5381, 0.604], ["F", "4f", 0.3163, 0.5003, 0.0073]], "relaxed_in": "r²SCAN", "before_relaxation": {"source": "a guess, made by putting other elements into another crystal's structure, and relaxing or resizing it with learned potentials", "space_group": "P2_1/m", "cell": {"a": 6.6, "b": 5.923, "c": 7.475, "beta": 115.1}, "sites": [["Cs", "2e", 0.1044, 0.25, 0.2277], ["Y", "2e", 0.4063, 0.25, 0.8247], ["Be", "2e", 0.7652, 0.25, 0.529], ["F", "2e", 0.0143, 0.25, 0.6847], ["F", "2e", 0.6188, 0.25, 0.6451], ["F", "4f", 0.2835, 0.5392, 0.6055], ["F", "4f", 0.3173, 0.5001, 0.0101]]}}, "notes_on_the_results": {"notes": ["Through its 8 F, Y shares edges with 2 Y, and corners with 4 Be. Through its 4 F, Be shares corners with 4 Y. That count leaves out Cs.", "The relaxed crystal is itself among the listed phases, one built by analogy with a form of RbYBeF₆.", "No moments survive from a start with parallel spins.", "The band gap is indirect, from the zone-boundary point k = (0, 0, 0.5) to Γ. The least direct gap lies at Γ. Here k is in the reciprocal axes of the conventional cell."]}, "run_times": {"relaxation_and_ground_state": ["The learned potential PET-MAD, first guess at the structure, which DFT may not use (18 atoms): 11 s on 4 vCPUs (Intel Xeon).", "r²SCAN single point (18 atoms, 36 k-points, spin-polarised): 13 s on 4 vCPUs (AMD EPYC).", "r²SCAN single point (18 atoms, 150 k-points): 7 s on 16 vCPUs (AMD EPYC).", "r²SCAN relaxation (18 atoms, 36 k-points, 6 steps): 11 s on 16 vCPUs (AMD EPYC).", "r²SCAN single point with band energies (18 atoms, 36 k-points, bands at 107 k-points): 9 s on 16 vCPUs (AMD EPYC).", "r²SCAN single point with band energies (18 atoms, 36 k-points, bands at 19 k-points): 13 s on 4 vCPUs (AMD EPYC).", "Together these used 9.7 vCPU-minutes."]}}